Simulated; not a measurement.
{"material": "Pm-3n V₃Si(100) on P6₃/mmc Tm(10-11)", "family": "joints between two conductors", "design": {"substrate": "Tm", "film": "V3Si", "fit": 1}, "method": "One abrupt interface between two stoichiometric slabs in vacuum, at 0 K, with the film strained to the substrate. Each crystal was relaxed beforehand in r²SCAN+rVV10 in VASP. The learned potential PET-MAD ranked its faces and endings, and with D3 chose the arrangement, and but for a ferromagnet set the film's thinning and inner displacements and each slab's far face, which DFT holds as they are. r²SCAN+rVV10 in our DFT code (PAW, 480 eV, dipole correction) relaxed up to 6 Å on each side of the interface, and the same atoms of each slab alone, for up to three pairs of endings. The values are those of the pair with the highest work of separation less what its two cuts cost in the potential.", "check_against_measurements": {"summary": "The works were compared with published values for 30 pairs. The 6 pairs of solid elements, whose values rest on estimated surface energies, were 0.27 J/m² off (root mean square), but the 24 of a metal on a carbide, nitride or boride, mostly measured as liquid drops and then raised by 28% (the median by which the solid metals' calculated surface energies exceed their liquids' measured surface tensions), were 1.3 J/m² too high on average, and their differences hardly beat predicting none (1.15 against 1.26 J/m²). The work functions of 41 faces, nearly all of elements, were 0.31 eV off, and 0.11 eV too low on average. Works between other compounds, and the distance, are unchecked. About a fifth of the library was added after this comparison: most of its magnets, ordered alloys and semimetals, every crystal of over 24 atoms, and those with Pr, Nd or a noble gas.", "properties": {"work of separation": {"bar": "missed, with an error in a change of 1.18 J/m², against a bar of 0.45 and 1.44 for predicting no change", "least_change_taken_as_resolved": "1.45 J/m²"}, "contact potential": {"bar": "missed, with an error in a change of 0.41 eV, against a bar of 0.30 and 0.82 for predicting no change", "least_change_taken_as_resolved": "0.45 eV"}}}, "known_limit": "Where our DFT code holds a lanthanide's 4f shell in the core, it uses pslibrary's PAW files with an added f projector. That projector was set by agreement with VASP, so a repeat in VASP isn't wholly independent. Where a line on other endings gives only their values, their warnings weren't printed. Such an ending may have a field, charge in its bands, next to no gap or rearranged atoms, as about half of those in a test of junctions did.", "warnings": ["The 4f electrons of Tm are held in the core, as for a trivalent atom.", "Nothing tests whether the two crystals would react, or whether this interface could be grown. Other faces, endings or oxygen contents can give very different values."], "substrate": {"formula": "Tm", "space_group": "P6_3/mmc", "lattice_lengths_A": [3.548, 3.548, 5.491], "face": "(10-11)", "cells_in_the_ending": 1, "outer_planes_before_relaxing": "Tm, Tm at 0.4 Å, Tm at 2.7 Å", "bare_work_function_eV": 3.34}, "film": {"formula": "V3Si", "space_group": "Pm-3n", "lattice_lengths_A": [4.673, 4.673, 4.673], "face": "(100)", "cells_in_the_ending": 1, "outer_planes_before_relaxing": "V₂Si, V at 1.2 Å, V₂Si at 2.3 Å", "bare_work_function_eV": 4.4}, "fit": "3 cells of V₃Si(100) on 3 of Tm(10-11), with [011] along [2-1-1-3], in 67.0 Å² and 90 atoms; the film is strained by +4.1% and −1.8% in the plane and −0.7% along its normal", "values": {"work_of_separation_J_per_m2": 3.29, "shortest_distance_across_A": 2.84, "contact_potential_eV": 1.06}, "standard_errors": {}, "definitions": {"work_of_separation_J_per_m2": "The energy to part the interface into two relaxed slabs, with the film still strained.", "shortest_distance_across_A": "The shortest distance between an atom of the substrate and one of the film.", "contact_potential_eV": "The film's work function less the substrate's, on the bare faces that join."}, "search": ["the learned potential PET-MAD, with D3's dispersion, relaxed 32 placings of 2 pairs of endings, and has a work of separation of 3.44 J/m² for this one", "Tm ends, before relaxing and in one cell of its face, in Tm, Tm at 0.4 Å, Tm at 2.7 Å", "V₃Si ends, before relaxing and in one cell of its face, in V₂Si, V at 1.2 Å, V₂Si at 2.3 Å", "the potential has no spin, and was given Y in place of Tm"], "other_endings": ["in the same DFT with V₃Si ending in V, V₂Si at 1.2 Å, V at 2.3 Å, which ranks 0.11 J/m² behind: contact potential +0.43 eV and work of separation 3.17 J/m²"], "bonding": "shortest distance across 2.84 Å (Si–Tm, the film's atom first); contacts within 1.17 times their covalent radii and 0.7 Å of both atoms' shortest: Si–Tm 11.9 per nm² at 2.84–3.45 Å, V–Tm 28.4 per nm² at 2.90–3.57 Å", "structure": {"cell_A": [[1.774, 6.293, 0.0], [-10.644, 0.0, 0.0], [0.0, 0.0, 38.4]], "symbols": "Tm Tm Tm Tm Tm Tm Tm Tm Tm Tm Tm Tm Tm Tm Tm Tm Tm Tm Tm Tm Tm Tm Tm Tm Tm Tm Tm Tm Tm Tm V V V Si V V V Si V V V Si V V V Si V V V Si V V V Si V V V Si V V V Si V V V Si V V V Si V V V Si V V V Si V V V Si V V V Si V V V Si", "substrate_atoms": 30, "positions_from_the_learned_potential_A": [[-7.09, 1.01, 7.17], [-7.1, 4.38, 7.6], [-5.32, 2.49, 9.82], [-5.32, 5.87, 10.29], [-7.1, 3.99, 12.66], [-5.32, 1.09, 13.11], [-5.33, 5.57, 15.41], [-6.95, 2.62, 15.91], [-5.3, 1.11, 19.0], [-4.53, 4.33, 18.32], [-3.54, 1.01, 7.17], [-3.55, 4.38, 7.6], [-1.77, 2.49, 9.82], [-1.78, 5.87, 10.29], [-3.55, 3.99, 12.66], [-1.77, 1.09, 13.11], [-1.9, 5.37, 15.55], [-3.53, 2.41, 15.81], [-1.85, 0.33, 18.18], [-1.18, 3.42, 19.05], [0.01, 1.01, 7.17], [-0.0, 4.38, 7.6], [-8.87, 2.49, 9.82], [-8.87, 5.87, 10.29], [0.0, 3.99, 12.66], [-8.87, 1.09, 13.11], [-8.84, 5.46, 15.54], [0.01, 2.6, 15.84], [-8.82, 1.05, 18.23], [-8.02, 4.38, 18.95], [-5.4, 0.96, 31.23], [-7.57, 2.56, 30.12], [-5.59, 3.55, 30.12], [-5.69, 6.2, 30.16], [-5.4, 0.96, 29.12], [-8.08, 0.96, 27.86], [-9.22, 3.05, 27.86], [-6.58, 3.06, 27.84], [-5.4, 0.96, 26.72], [-7.64, 2.54, 25.56], [-5.52, 3.57, 25.56], [-5.69, 6.2, 25.56], [-5.4, 0.96, 24.38], [-8.07, 0.93, 23.21], [-9.22, 3.04, 23.3], [-6.59, 3.06, 23.29], [-5.39, 0.97, 22.01], [-7.6, 2.43, 21.05], [-5.54, 3.55, 21.07], [-5.68, 6.14, 20.83], [-1.26, 3.06, 31.23], [-3.44, 4.66, 30.12], [-1.45, 5.65, 30.12], [-3.33, 2.01, 30.16], [-1.26, 3.06, 29.12], [-3.94, 3.06, 27.86], [-5.08, 5.15, 27.86], [-2.44, 5.15, 27.84], [-1.26, 3.06, 26.72], [-3.51, 4.64, 25.57], [-1.37, 5.67, 25.57], [-3.33, 2.0, 25.57], [-1.25, 3.05, 24.4], [-3.94, 3.05, 23.26], [-5.08, 5.17, 23.23], [-2.43, 5.16, 23.31], [-1.26, 3.03, 22.07], [-3.43, 4.66, 21.08], [-1.47, 5.72, 21.03], [-3.29, 2.05, 20.92], [-7.77, 5.16, 31.23], [-1.07, 0.46, 30.12], [-9.73, 1.45, 30.12], [0.81, 4.1, 30.16], [-7.76, 5.15, 29.12], [0.2, 5.16, 27.86], [-2.71, 0.95, 27.86], [-0.07, 0.96, 27.84], [-7.76, 5.15, 26.72], [-1.13, 0.44, 25.56], [-9.65, 1.46, 25.56], [0.82, 4.1, 25.58], [-7.76, 5.15, 24.37], [0.2, 5.16, 23.31], [-2.72, 0.98, 23.25], [-0.07, 0.95, 23.28], [-7.76, 5.16, 21.99], [-1.12, 0.41, 21.05], [-9.71, 1.53, 21.03], [0.77, 4.11, 21.1]], "relaxed_positions_A": [[-7.09, 1.01, 7.17], [-7.1, 4.38, 7.6], [-5.32, 2.49, 9.82], [-5.32, 5.87, 10.29], [-7.1, 3.99, 12.66], [-5.32, 1.09, 13.11], [-5.36, 5.61, 15.26], [-6.91, 2.66, 15.76], [-5.28, 1.12, 18.7], [-4.54, 4.35, 18.04], [-3.54, 1.01, 7.17], [-3.55, 4.38, 7.6], [-1.77, 2.49, 9.82], [-1.78, 5.87, 10.29], [-3.55, 3.99, 12.66], [-1.77, 1.09, 13.11], [-1.91, 5.44, 15.4], [-3.52, 2.48, 15.66], [-1.81, 0.36, 17.86], [-1.19, 3.4, 18.8], [0.01, 1.01, 7.17], [-0.0, 4.38, 7.6], [-8.87, 2.49, 9.82], [-8.87, 5.87, 10.29], [0.0, 3.99, 12.66], [-8.87, 1.09, 13.11], [-8.81, 5.49, 15.39], [0.0, 2.64, 15.66], [-8.83, 1.12, 17.93], [-8.05, 4.48, 18.68], [-5.42, 0.95, 30.97], [-7.59, 2.54, 29.85], [-5.6, 3.53, 29.86], [-5.71, 6.19, 29.9], [-5.42, 0.94, 28.86], [-8.09, 0.95, 27.6], [-9.24, 3.04, 27.6], [-6.6, 3.04, 27.57], [-5.41, 0.94, 26.46], [-7.67, 2.53, 25.28], [-5.52, 3.56, 25.28], [-5.71, 6.19, 25.27], [-5.42, 0.95, 24.11], [-8.09, 0.92, 22.93], [-9.23, 3.06, 23.03], [-6.6, 3.04, 23.0], [-5.39, 0.96, 21.73], [-7.65, 2.48, 20.75], [-5.55, 3.55, 20.76], [-5.71, 6.17, 20.57], [-1.28, 3.05, 30.97], [-3.45, 4.64, 29.85], [-1.46, 5.63, 29.86], [-3.35, 1.99, 29.9], [-1.28, 3.04, 28.86], [-3.95, 3.04, 27.6], [-5.1, 5.13, 27.6], [-2.46, 5.14, 27.57], [-1.27, 3.04, 26.46], [-3.54, 4.62, 25.29], [-1.38, 5.66, 25.29], [-3.35, 1.99, 25.29], [-1.27, 3.04, 24.13], [-3.97, 3.0, 22.97], [-5.1, 5.17, 22.93], [-2.45, 5.15, 23.02], [-1.27, 3.04, 21.79], [-3.49, 4.62, 20.79], [-1.43, 5.7, 20.75], [-3.29, 2.02, 20.67], [-7.78, 5.15, 30.97], [-1.09, 0.45, 29.85], [-9.74, 1.44, 29.86], [0.79, 4.09, 29.9], [-7.78, 5.14, 28.86], [0.18, 5.14, 27.6], [-2.73, 0.94, 27.6], [-0.09, 0.94, 27.57], [-7.78, 5.14, 26.46], [-1.17, 0.42, 25.29], [-9.66, 1.46, 25.29], [0.8, 4.09, 25.31], [-7.78, 5.13, 24.1], [0.18, 5.12, 23.02], [-2.73, 0.97, 22.97], [-0.09, 0.94, 23.0], [-7.79, 5.14, 21.71], [-1.13, 0.4, 20.74], [-9.73, 1.51, 20.74], [0.77, 4.09, 20.82]], "largest_force_eV_per_A": 0.064}, "run_times": ["structure search with the learned potential PET-MAD and D3 (90 atoms): 165 s on 16 vCPUs (AMD EPYC).", "r²SCAN+rVV10 relaxation of a slab in our DFT code, 6 runs (30 to 90 atoms): 53 to 666 s each on 16 vCPUs (AMD EPYC, Intel Xeon).", "r²SCAN+rVV10 single point of a slab in our DFT code, 5 runs (30 to 90 atoms): 53 to 340 s each on 16 vCPUs (AMD EPYC)."]}